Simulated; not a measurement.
{"formula": "Mg2Cu2AgZn5", "space_group": "P4/mbm", "property": "optical response and colour of a metal", "method": {"name": "r²SCAN", "program": "dft", "known_error": "In our tests on 21 metals, its reflectance near 633 nm missed the measured one by 4 percentage points in the median, but by 19 to 28 in copper, TiN and AuAl₂, and in an earlier test by 38 in VN."}, "notes": ["The spectrum is that of independent particles, without local fields or spin–orbit coupling. The free electrons' damping isn't calculated, but taken as 0.1 eV. The transitions between bands are smeared by 0.1 eV, and their lifetimes, which would smooth peaks and dips, are left out.", "A reflectance is a flat surface's at normal incidence, and the colour is that of its mirror reflection in daylight. They and ε are means over polarisations. The film is free-standing and has that mean ε, and the sunlight is AM1.5G. The sphere is far smaller than the wavelength, and a value for a range is a mean over photon energy.", "r²SCAN puts the filled d bands of Cu too high, so any transitions from them begin too low, in a true metal by some tenths of an eV.", "The lowest plasmon is taken as the first energy at which ε₁ rises through zero with an ε₂ under 2, or under 5 if that zero is sharp. The strongest peak of energy loss can lie far higher. Over 8 eV ε₁ often grazes zero, so the plasmon can be many eV wide, and another zero could have counted. Its energy hasn't been tested against measurement."], "values": {"unscreened_plasma_energy_of_free_electrons_eV": 6.13, "least_unscreened_plasma_energy_over_polarisations_eV": 5.68, "polarisation_of_plasmon_and_onset": "along c", "lowest_plasmon_eV": 11.83, "interband_onset_eV": null, "reflectance_percent": {"450 nm": 76, "550 nm": 82, "633 nm": 82, "650 nm": 82}, "permittivity_at_633_nm": {"ε1": -28, "ε2": 18}, "interband_ε2": {"0.5 eV": 130, "0.75 eV": 91, "1 eV": 65, "1.25 eV": 46, "1.5 eV": 35, "2 eV": 17, "3 eV": 7.1, "5 eV": 3.1}, "plasmonic_quality_−ε1/ε2_at_633_nm": 1.5, "colour_CIELAB": {"L*": 92, "a*": -2, "b*": 4, "C*": 4}, "sunlight_absorbed_by_an_opaque_piece_percent": 19, "daylight_through_a_10_nm_film_percent": 21, "width_of_hyperbolic_range_eV": 0.0, "absorption_of_a_small_sphere_in_water_um2_per_um3": {"400 to 700 nm": 12, "700 to 1350 nm": 1.9}, "mean_interband_ε2_from_800_to_2500_nm": 68}, "structure": {"cell": {"a": 8.707, "c": 4.009}, "sites": [["Mg", "4g", 0.1807, 0.6807, 0], ["Cu", "4g", 0.388, 0.888, 0], ["Ag", "2a", 0, 0, 0], ["Zn", "2c", 0, 0.5, 0.5], ["Zn", "8j", 0.071, 0.2081, 0.5]], "relaxed_in": "r²SCAN", "starting_structure": "a calculated one from the Alexandria database"}, "ground_state": {"method": "r²SCAN", "program": "dft", "energy_above_hull_meV_per_atom": 76, "magnetic_order": "none"}, "notes_on_the_results": {"notes": ["The free electrons' plasma energy is 6.13 eV (5.7 across c and 6.9 along c). The plasmon is given for light polarised along c, where the crystal conducts best. With the transitions between bands, the lowest plasmon lies at 11.83 eV, where that polarisation's ε₁ rises through zero and ε₂, with the free electrons' part, is 0.98.", "For light polarised along c, the ε₂ of the transitions between bands is already over 1 at 0.3 eV, the lowest energy that is looked at, so no onset is given. A clear window, in which it stays under 1 just above the plasmon, is looked for only where the plasmon lies under 5 eV.", "At 633 nm, depending on the polarisation, it reflects 82% across c and 84% along c, a contrast of 2 points.", "The absorption of a small sphere of it in water has no strong, clear peak between 0.5 and 5 eV, but rises to 161 μm² per μm³ by 5 eV. The sphere's plasmon needs ε₁ near −3.5 and a small ε₂."]}, "run_times": {"this_property": ["r²SCAN single point with independent-particle optics (20 atoms, 192 k-points, 96-point k-mesh for the optics, 234 bands, k·p interpolation between the k-points): 8.1 min on 4 vCPUs (Intel Xeon)."]}}